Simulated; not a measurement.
{"formula": "CaMnFeGe2", "space_group": "I-4m2", "property": "Bader charges", "method": {"name": "r²SCAN, with Bader's analysis of the density", "program": "our DFT code", "known_error": "In our tests on over 100 crystals, our DFT code's and VASP's mean charges of an element differed by 0.01 e in the median, and by about 0.3 e at most, in perchlorates, where our DFT code's match a calculation with all the electrons."}, "notes": ["A Bader charge is not an oxidation state: in a salt it's usually smaller, and in an alloy it also counts how the atoms share the space.", "Our own script averages the atoms' charges, and gives any maximum of the density on a bond between two like atoms of a non-metal or metalloid to those atoms.", "Electrons between the atoms, as in an electride, count as an atom's unless the density has a maximum there.", "The remaining notes are on the crystal's structure and ground state.", "r²SCAN puts the magnetic metals Cr, Fe and Co too low in energy beside many of their compounds, so one that has been made can seem unstable, most of all where that element is among its competing phases.", "r²SCAN can give a metal moments that are too large, or that the real one lacks, and can choose the wrong order."], "values": {"mean_charges_e": {"Ca": 1.41, "Mn": 0.48, "Fe": 0.19, "Ge": -1.04}, "mean_basin_volumes_Å3": {"Ca": 13.6, "Mn": 14.1, "Fe": 15.0, "Ge": 23.6}}, "structure": {"cell": {"a": 4.061, "c": 10.906}, "sites": [["Ca", "2a", 0, 0, 0], ["Mn", "2c", 0, 0.5, 0.25], ["Fe", "2d", 0, 0.5, 0.75], ["Ge", "4e", 0, 0, 0.3799]], "relaxed_in": "r²SCAN", "starting_structure": "a calculated one from the Materials Project"}, "ground_state": {"method": "r²SCAN", "program": "our DFT code", "energy_above_hull_meV_per_atom": 54, "magnetic_order": "antiferromagnetic"}, "run_times": {"this_property": ["Our DFT code, r²SCAN single point with Bader charges (10 atoms, 486 k-points, spin-polarised): 87 s on 4 vCPUs (AMD EPYC)."]}}